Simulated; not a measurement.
{"formula": "C16H12N2NiO5", "space_group": "P-1", "property": "relaxed structure and formation energy", "method": {"name": "r²SCAN+rVV10", "program": "dft", "known_error": "On molecular and organic crystals with hydrogen in our tests, none with a Hubbard U, it put 14 formation energies 0.1 eV per atom below their measured enthalpies, and made volumes 5% too small, on average. Its competing phases and elements may have used any of our builds. Put on one zero, their energies agreed within 0.13 meV per atom in nine of ten, but about one magnetic run in fifty ended in another state."}, "notes": ["The hull is built from a list of measured and predicted phases of these elements, in the same method. Most of those were relaxed by a learned potential and then loosely by DFT, which in a few left the potential's cell as it was.", "In our tests the cohesive energies of 22 transition metals missed by 0.4 eV per atom on average, and a compound carries its elements' errors in proportion.", "The formation energy leaves out zero-point energy, which matters with so much hydrogen.", "An organic compound can lie far above the hull and still keep, since its bonds change only over high barriers.", "The groups are judged by their atoms' distances, and leave out bonds to metals.", "A label such as N1 counts that element's sites, in the structure's order.", "The formation energy is relative to N₂ molecules, H₂ molecules, ferromagnetic fcc Ni, graphite and O₂ molecules.", "Our list of phases has no other structure of this formula, so none was compared.", "Without a U, the gap in r²SCAN+rVV10 of a compound with moments on an open d shell can be several times too narrow.", "r²SCAN+rVV10 can choose the wrong magnetic order, or give one to a crystal that really has none."], "caution": "Some of these results are doubtful; see the notes after them.", "values": {"formation_energy_eV_per_atom": -0.309, "energy_above_hull_meV_per_atom": 184, "cohesive_energy_eV_per_atom": 5.31, "band_gap_eV": 2.03, "gap_is_direct": true, "least_direct_gap_eV": 2.03, "density_g_per_cm3": 1.7, "volume_Å3_per_atom": 10.04, "magnetic_order": "antiferromagnetic", "kind_of_order_is_decided_in_this_method": false, "net_moment_μB_per_formula_unit": 0.0, "covalent_groups_of_non_metals_per_formula_unit": {"C12H8N2": 1, "H2O": 1, "C4H2O4": 1}, "dimensions_of_bonding": 1, "is_polar": false, "nearest_neighbours_Å": {"H–O": 0.98, "H–C": 1.08, "C–O": 1.26, "N–C": 1.32, "C–C": 1.33, "Ni–O": 2.01}, "neighbours": {"N1 and N2": "2 C at 1.32 to 1.35 Å (119° apart) and 1 Ni at 2.02 to 2.05 Å", "H1": "1 O at 1.01 Å, facing 1 O at 1.60 Å (O–H···O 166°)", "H2, H3, H5, H6, H7, H8, H9, H10, H11 and H12": "1 C at 1.08 to 1.09 Å", "H4": "1 O at 0.98 Å, facing 1 O at 1.76 Å (O–H···O 178°)", "Ni": "4 O at 2.01 to 2.16 Å and 2 N at 2.02 and 2.05 Å [NiO₄N₂ octahedron, angles 62 to 106°]", "C1 and C7": "3 C at 1.41 to 1.43 Å", "C2 and C3": "1 N at 1.35 Å and 2 C at 1.41 to 1.43 Å", "C4, C6, C8, C10, C11, C12, C15 and C16": "1 H at 1.08 to 1.09 Å and 2 C at 1.33 to 1.49 Å (C–C–C 119 to 123°)", "C5 and C9": "1 H at 1.08 Å, 1 N at 1.32 to 1.33 Å and 1 C at 1.40 Å (N–C–C 122°)", "C13 and C14": "2 O at 1.26 to 1.28 Å (120 to 126° apart) and 1 C at 1.48 to 1.49 Å", "O1": "2 H at 0.98 and 1.01 Å (108° apart) and 1 Ni at 2.06 Å", "O2": "1 C at 1.26 Å", "O3, O4 and O5": "1 C at 1.26 to 1.28 Å and 1 Ni at 2.01 to 2.16 Å (C–O–Ni 87 to 127°)"}, "lowest_mixture_of_other_formulas": [{"formula": "(NH4)2CO3·H2O", "space_group": "Pnma", "share_of_atoms": 0.472, "formation_energy_eV_per_atom": -0.855, "structure_is_from": "OQMD"}, {"formula": "C", "share_of_atoms": 0.417}, {"formula": "H2O", "space_group": "R-3", "share_of_atoms": 0.083, "formation_energy_eV_per_atom": -1.067, "structure_is_from": "the Materials Project"}, {"formula": "Ni", "share_of_atoms": 0.028}], "energy_above_that_mixture_meV_per_atom": 184}, "structure": {"cell": {"a": 7.72, "b": 9.632, "c": 11.163, "alpha": 69.11, "beta": 70.83, "gamma": 91.36}, "sites": [["N", "2i", 0.0239, 0.184, 0.0713], ["N", "2i", 0.1465, 0.9531, 0.6577], ["H", "2i", 0.0155, 0.5672, 0.7372], ["H", "2i", 0.0404, 0.3363, 0.449], ["H", "2i", 0.0632, 0.3606, 0.8894], ["H", "2i", 0.1148, 0.4463, 0.1123], ["H", "2i", 0.1961, 0.6665, 0.3321], ["H", "2i", 0.281, 0.208, 0.3345], ["H", "2i", 0.3073, 0.2644, 0.7473], ["H", "2i", 0.3396, 0.9611, 0.4773], ["H", "2i", 0.3602, 0.7975, 0.0807], ["H", "2i", 0.4017, 0.0174, 0.8607], ["H", "2i", 0.3748, 0.3704, 0.5051], ["H", "2i", 0.3796, 0.3512, 0.0349], ["Ni", "2i", 0.1638, 0.7502, 0.7892], ["C", "2i", 0.0268, 0.8389, 0.3505], ["C", "2i", 0.0168, 0.0216, 0.7206], ["C", "2i", 0.0761, 0.0528, 0.1342], ["C", "2i", 0.0707, 0.2291, 0.5069], ["C", "2i", 0.1071, 0.2558, 0.9366], ["C", "2i", 0.1653, 0.7745, 0.2757], ["C", "2i", 0.2131, 0.9875, 0.0626], ["C", "2i", 0.2024, 0.1585, 0.4438], ["C", "2i", 0.2369, 0.0201, 0.5231], ["C", "2i", 0.255, 0.8462, 0.1375], ["C", "2i", 0.2461, 0.2005, 0.857], ["C", "2i", 0.2986, 0.0658, 0.9195], ["C", "2i", 0.3231, 0.5906, 0.6053], ["C", "2i", 0.37, 0.647, 0.9136], ["C", "2i", 0.4977, 0.5572, 0.5206], ["C", "2i", 0.4941, 0.4252, 0.0276], ["O", "2i", 0.0568, 0.3757, 0.2085], ["O", "2i", 0.1709, 0.51, 0.6386], ["O", "2i", 0.2179, 0.5683, 0.9378], ["O", "2i", 0.345, 0.7012, 0.6386], ["O", "2i", 0.4064, 0.7849, 0.8375]], "relaxed_in": "r²SCAN+rVV10", "before_relaxation": {"source": "a measured one from the Crystallography Open Database", "space_group": "P-1", "cell": {"a": 7.9, "b": 9.824, "c": 11.382, "alpha": 68.68, "beta": 70.14, "gamma": 89.66}, "sites": [["N", "2i", 0.0244, 0.1829, 0.0733], ["N", "2i", 0.1489, 0.9475, 0.659], ["H", "2i", 0.0054, 0.5774, 0.7461], ["H", "2i", 0.0611, 0.3155, 0.4531], ["H", "2i", 0.0786, 0.3429, 0.8952], ["H", "2i", 0.106, 0.431, 0.1268], ["H", "2i", 0.181, 0.6813, 0.33], ["H", "2i", 0.2779, 0.1916, 0.3524], ["H", "2i", 0.3051, 0.2431, 0.7706], ["H", "2i", 0.3293, 0.9615, 0.4847], ["H", "2i", 0.3352, 0.7954, 0.1026], ["H", "2i", 0.385, 0.0156, 0.8791], ["H", "2i", 0.4, 0.3893, 0.4987], ["H", "2i", 0.4064, 0.3645, 0.034], ["Ni", "2i", 0.1643, 0.7441, 0.7917], ["C", "2i", 0.0168, 0.8417, 0.3537], ["C", "2i", 0.0226, 0.0197, 0.7185], ["C", "2i", 0.0727, 0.0509, 0.1378], ["C", "2i", 0.0826, 0.222, 0.5062], ["C", "2i", 0.1105, 0.2503, 0.9408], ["C", "2i", 0.1536, 0.7748, 0.2819], ["C", "2i", 0.2066, 0.983, 0.0702], ["C", "2i", 0.2101, 0.1492, 0.4469], ["C", "2i", 0.2401, 0.0113, 0.5269], ["C", "2i", 0.2444, 0.8421, 0.1473], ["C", "2i", 0.2463, 0.1911, 0.8654], ["C", "2i", 0.2939, 0.0575, 0.9294], ["C", "2i", 0.3238, 0.5877, 0.6075], ["C", "2i", 0.3664, 0.6443, 0.916], ["C", "2i", 0.4963, 0.5537, 0.522], ["C", "2i", 0.4973, 0.4276, 0.0264], ["O", "2i", 0.0505, 0.3731, 0.2086], ["O", "2i", 0.1769, 0.5138, 0.637], ["O", "2i", 0.2204, 0.5672, 0.9411], ["O", "2i", 0.3442, 0.6923, 0.6437], ["O", "2i", 0.3993, 0.7787, 0.8412]]}}, "measured": ["Measured at 173 K: a = 7.900 Å, b = 9.824 Å, c = 11.382 Å, α = 68.68°, β = 70.14° and γ = 89.66° (Acta Crystallographica E, 2012; COD 2233661). The relaxed volume is 5.7% smaller. In the measured cell, the relaxed fractional coordinates put every atom but H within 0.12 Å of its measured place, and every H within 0.27 Å. A measured place of H is often rough, above all where it was found with X-rays, which hardly see H and put it too near the atom that it is bonded to."], "notes_on_the_results": {"notes": ["DFT reaches this structure both by itself and after a learned potential has taken the relaxation's first steps. No distortion of lower symmetry was looked for, except any that an order of spins or orbitals brings, so the crystal may be unstable against one.", "The lowest orders that were compared lie within 1 meV per magnetic atom of each other, so in this method the crystal would order only below about 10 K, if at all, unless other pairs of spins couple more strongly.", "Its volume ends 6% smaller than in the measured structure from which it began. The calculation leaves out thermal and zero-point expansion.", "The strongest bonds, judged by their lengths, form chains, and the shortest contact between those is H–O at 1.76 Å. Between atoms other than H it is O–O at 2.75 Å.", "The magnetic order is undecided, since the lowest states are too close to rank with confidence.", "The gap depends on the order: in r²SCAN+rVV10 and on the same k-points, another state, with a net moment of 2.0 μB per formula unit, has a gap that is 0.08 eV narrower.", "The band gap is direct, at the zone-boundary point k = (0.5, −0.5, 0). The valence bands are as high at the zone-boundary point k = (0.5, 0, 0.5), to within 0.01 eV. Here k is in the reciprocal axes of the conventional cell."]}, "run_times": {"relaxation_and_ground_state": ["The learned potential PET-OMat, first guess at the structure, which DFT may not use (72 atoms): 66 s on 4 vCPUs (AMD EPYC).", "r²SCAN+rVV10 single point, 23 runs: from 9 s (72 atoms, 12 k-points, light settings) to 25 s (72 atoms, 12 k-points, spin-polarised) on 16 vCPUs (AMD EPYC), summing to 6.8 min.", "r²SCAN+rVV10 relaxation, 5 runs (72 atoms, spin-polarised): from 23 s (18 k-points, 2 steps) to 1.8 min (64 k-points, 2 steps) on 16 vCPUs (AMD EPYC), summing to 5.4 min.", "r²SCAN+rVV10 single point with band energies, 3 runs (72 atoms, 64 k-points, spin-polarised): from 2.9 min (bands at 30 k-points) to 3.9 min (bands at 54 k-points) on 16 vCPUs (AMD EPYC), summing to 10 min.", "Together these used 6.1 vCPU-hours."]}}